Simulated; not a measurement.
{"formula": "Y3IrGa3Sn2", "space_group": "P-62m", "property": "electric field gradients and quadrupole couplings", "method": {"name": "r²SCAN", "program": "dft", "known_error": "These runs use's own PAW data, which differ from the ground state's."}, "notes": ["The gradients are for atoms at rest. Vzz is the tensor's principal value of largest size. A coupling is the size of eQVzz/h, for the isotope's tabulated quadrupole moment Q (Stone, IAEA, INDC(NDS)-0833, 2021).", "Spin–orbit coupling is left out, which can move the gradients at and beside Ir and Sn. In our tests it moved some heavy elements' by next to nothing, and Bi's in Bi₂Se₃ by over half."], "caution": "Some of these results are doubtful; see the notes after them.", "structure": {"cell": {"a": 7.254, "c": 4.303}, "sites": [["Y", "3f", 0.3911, 0, 0], ["Ir", "1a", 0, 0, 0], ["Ga", "3g", 0.7796, 0, 0.5], ["Sn", "2d", "1/3", "2/3", 0.5]], "relaxed_in": "r²SCAN", "starting_structure": "a calculated one from the Alexandria database"}, "values": {"sites": {"Y": {"Vzz_1e21_V_per_m2": 2.25, "asymmetry": 0.05}, "Ir": {"Vzz_1e21_V_per_m2": 4.8, "asymmetry": 0.0, "Vzz_axis": "along c", "isotope": "191Ir", "quadrupole_coupling_size_MHz": 94.7, "highest_NQR_line_MHz": 47.4}, "Ga": {"Vzz_1e21_V_per_m2": -9.77, "asymmetry": 0.08, "isotope": "69Ga", "quadrupole_coupling_size_MHz": 40.4, "highest_NQR_line_MHz": 20.2}, "Sn": {"Vzz_1e21_V_per_m2": -18.9, "asymmetry": 0.0}}}, "ground_state": {"method": "r²SCAN", "program": "dft", "energy_above_hull_meV_per_atom": 27, "magnetic_order": "none"}, "notes_on_the_results": {"notes": ["By Löwdin's projections in the DFT code, Ir's d orbitals hold 8.02 electrons, and dxy + dx²−y² − (dxz + dyz)/2 − dz² is +0.20, with z along the axis of Vzz. These counts move charge from anions to cations, so they compare only between sites with like neighbours, and to about 0.03 electron. A positive imbalance makes Vzz more positive, but uneven p orbitals, which aren't counted, often outweigh it.", "The gradient at Ir is less sure than the known error says.", "At Y, Ga and Sn, a coarser mesh of k-points may change the gradient by up to a quarter, or by 0.04 × 10²¹ V/m² where it is small."]}, "run_times": {"this_property": ["r²SCAN single point with electric field gradients (9 atoms, 2,736 k-points): 72 s on 4 vCPUs (Intel Xeon).", "r²SCAN single point with electric field gradients on a coarser k-mesh as a check (9 atoms, 1,215 k-points): 30 s on 4 vCPUs (Intel Xeon).", "r²SCAN single point (9 atoms, 588 k-points): 42 s on 4 vCPUs (AMD EPYC).", "Together these used 9.6 vCPU-minutes."]}}